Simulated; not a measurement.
{"formula": "Hf2Fe3Ir", "space_group": "R-3m", "property": "orbital make-up of the electronic states", "method": {"name": "r²SCAN, with Löwdin's projections of the states", "program": "our DFT code", "known_error": "In our tests on 61 crystals, our DFT code and VASP agreed within 0.05 eV on a centre and 1 point on a share nine times in ten, but another choice of orbitals often changes a share by 10 to 60% of itself, and typically moves a centre by 0.1 eV, or by 0.3 for an early metal's d and 0.7 for a metal's p."}, "notes": ["Our DFT code projects the states on free atoms' orbitals, made orthogonal by Löwdin's method, and our own script averages over energy, so counts and shares are approximate.", "A shell's centre is the mean energy of the middle 80% of its filled states, over all its element's atoms, and its marks are the means around their 10% and 90% points. Its count includes its share of the bonds, so a formally empty shell has one too.", "Energies are from the Fermi level, and states are counted down to −12 eV, or −17 for Hf 5d. A shell may have gaps between its marks, so its centre is a mean and needn't be a level. Weight in a distant band can pull a mark far out, and the centre too.", "Densities of states are of both spins, and are converged to about 5%, except beside narrow peaks and in dips. Those at the Fermi level are averaged over about 0.1 eV, so beside a steep edge they take in its tail.", "The rest of the states lies in shells that aren't named, such as most elements' outer s, or in no orbital, as between the atoms. Most metals' empty p shells aren't projected on, so their neighbours' counts and shares take in part of that weight.", "These states are calculated without spin–orbit coupling, which would split Hf 5d and Ir 5d.", "The remaining notes are on the crystal's structure and ground state.", "r²SCAN puts the magnetic metals Cr, Fe and Co too low in energy beside many of their compounds, so one that has been made can seem unstable, most of all where that element is among its competing phases.", "r²SCAN can give a metal moments that are too large, or that the real one lacks, and can choose the wrong order."], "structure": {"cell": {"a": 4.981, "c": 12.705}, "sites": [["Hf", "6c", 0, 0, 0.3766], ["Fe", "9d", 0.5, 0, 0.5], ["Ir", "3a", 0, 0, 0]], "relaxed_in": "r²SCAN", "starting_structure": "a calculated one from the Alexandria database"}, "values": {"filled_shells": {"Hf 5d": {"electrons_per_atom": 3.1, "centre_eV": -2.69, "lower_mark_eV": -5.3, "upper_mark_eV": -0.7}, "Fe 3d": {"electrons_per_atom": 6.7, "centre_eV": -2.87, "lower_mark_eV": -4.8, "upper_mark_eV": -1.1}, "Ir 5d": {"electrons_per_atom": 7.9, "centre_eV": -3.81, "lower_mark_eV": -5.3, "upper_mark_eV": -1.8}}, "states_at_the_fermi_level_per_eV_per_atom": 0.54, "mean_states_per_eV_per_atom_in_ranges_from_the_fermi_level": {"−1.5 to 0 eV": 0.83, "−0.3 to 0 eV": 0.54, "0 to 0.3 eV": 0.63, "0 to 1.5 eV": 1.04}, "shares_at_the_fermi_level_percent": {"Fe 3d": 47, "Hf 5d": 30, "Ir 5d": 8, "the rest": 15}, "states_at_the_fermi_level_per_eV_per_atom_of_its_element": {"Hf 5d": 0.48, "Fe 3d": 0.51, "Ir 5d": 0.26}}, "ground_state": {"method": "r²SCAN", "program": "our DFT code", "energy_above_hull_meV_per_atom": 6, "magnetic_order": "ferromagnetic"}, "notes_on_the_results": {"notes": ["Within 1.5 eV of the Fermi level the density of states, per eV and atom and averaged over about 0.1 eV, is highest (1.67) at −1.40 eV. Within 1.5 eV of the Fermi level it is lowest (0.39) at −0.70 eV."]}, "run_times": {"this_property": ["Our DFT code, r²SCAN single point with density of states (6 atoms, 9×9×9 k-mesh, 16×16×16 k-mesh for the density of states, spin-polarised): 28 s on 16 vCPUs (AMD EPYC)."]}}